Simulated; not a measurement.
{"formula": "BaMo2O2(P2O7)2", "space_group": "P2_1/c", "property": "dielectric response", "method": {"name": "r²SCAN+U (U = 2.7 eV on Mo) finite displacements for the vibrations and the Born charges, by forces and Berry phases, and HSE06 perturbation theory for the electronic permittivity, at 0 K, in its magnetic order", "program": "dft", "known_error": "In our tests of this method on magnetic insulators in which HSE06 gave a value, most of them with a U, the electronic permittivity was typically 5% from the measured one (12 crystals, whose mean errors reached 10%), and the static one typically 7% (15, many measured at room temperature, whose mean errors reached 21%), but no tested crystal had a moment on a 4d or 5d metal."}, "notes": ["Perturbation theory here doesn't take r²SCAN with spin, so the electronic permittivity is HSE06's, on the same structure.", "The indices and the reflectance, at normal incidence, hold well below the gap and above the vibrations, and the polarisability is by Clausius and Mossotti's relation. A single permittivity is a mean over directions, and the single index and the reflectance follow from the mean electronic permittivity. The principal indices are listed lowest first, and the birefringence is their spread.", "Tensors have x along a and y in the plane of a and b, and a Born tensor is that of the atom at its site's listed position, with a row for each direction of the field. An element's sites are numbered in the structure's order.", "The listed frequencies are harmonic, at Γ and transverse, with each degenerate set given once. Stability away from Γ wasn't calculated.", "The remaining notes are on the crystal's structure and ground state.", "A real form can lie above another if it is made at high pressure or temperature. DFT can also misrank two forms, as r²SCAN puts rutile above anatase, and hcp Co above bcc.", "The gap in r²SCAN+U may be too narrow, but a U on Mo or W can also open a gap in a crystal that is really a metal.", "r²SCAN+U can choose the wrong magnetic order, or give one to a crystal that really has none.", "A U can give moments to a compound with one d electron that really has none, as it does the metal SrVO₃, and VO₂, whose ions really pair."], "caution": "The crystal's structure or ground state is in some doubt; see the notes after the results.", "values": {"static_permittivity": 10.0, "electronic_permittivity": 2.99, "ionic_permittivity": 7.02, "refractive_index": 1.73, "principal_refractive_indices": [1.697, 1.736, 1.757], "birefringence": 0.059, "reflectance_below_the_gap": 0.072, "electronic_polarisability_Å3_per_formula_unit": 29.3, "static_permittivity_tensor": [[8.16, 0, -0.13], [0, 15.2, 0], [-0.13, 0, 6.72]], "electronic_permittivity_tensor": [[3.09, 0, 0], [0, 3.01, 0], [0, 0, 2.88]], "born_charges_e": [{"site": "Ba", "mean": 2.91, "tensor": [[3.34, -0.25, -0.18], [-0.32, 2.5, -0.04], [0, -0.15, 2.9]]}, {"site": "Mo", "mean": 4.91, "tensor": [[5.2, 0.21, 0.05], [0.25, 5.16, 0.24], [-0.15, 0.44, 4.36]]}, {"site": "P1", "mean": 4.18, "tensor": [[4.97, -0.31, 0.05], [0.29, 3.41, 0.19], [0.29, 0.16, 4.16]]}, {"site": "P2", "mean": 3.96, "tensor": [[3.48, -0.01, 0.05], [-0.2, 4.9, -0.09], [-0.18, 0.12, 3.49]]}, {"site": "O1", "mean": -2.09, "tensor": [[-4.08, 0, -0.76], [-0.03, -0.9, -0.01], [-0.84, -0.09, -1.31]]}, {"site": "O2", "mean": -1.62, "tensor": [[-2.16, -0.26, 0.54], [-0.24, -1.35, 0.1], [0.52, 0.07, -1.34]]}, {"site": "O3", "mean": -1.81, "tensor": [[-1.01, -0.06, -0.06], [-0.18, -1.96, 0.99], [0.07, 0.88, -2.45]]}, {"site": "O4", "mean": -1.93, "tensor": [[-3.25, 0.09, 0.69], [-0.03, -0.96, -0.18], [0.65, -0.26, -1.58]]}, {"site": "O5", "mean": -1.91, "tensor": [[-1.3, 0.08, -0.25], [0.18, -1.72, 0.87], [-0.31, 0.81, -2.72]]}, {"site": "O6", "mean": -1.1, "tensor": [[-0.76, 0, 0.14], [0.04, -0.74, -0.36], [0.28, -0.38, -1.81]]}, {"site": "O7", "mean": -1.97, "tensor": [[-1.19, 0.49, -0.25], [0.57, -3.58, 0.49], [-0.27, 0.61, -1.14]]}, {"site": "O8", "mean": -2.06, "tensor": [[-1.57, 0.75, -0.11], [1.07, -3.51, -0.53], [-0.07, -0.44, -1.11]]}], "infrared_active_frequencies_cm-1": [35, 46, 52, 68, 78, 91, 97, 100, 105, 125, 131, 153, 154, 158, 161, 177, 181, 189, 190, 205, 219, 235, 238, 240, 263, 263, 266, 320, 335, 340, 343, 354, 358, 367, 370, 388, 395, 419, 428, 493, 495, 505, 507, 526, 528, 552, 570, 586, 602, 611, 613, 734, 739, 946, 957, 971, 1004, 1007, 1039, 1042, 1044, 1052, 1063, 1066, 1094, 1120, 1167, 1243, 1254], "permittivity_that_each_adds": [2.41, 0.01, 0.19, 0.05, 0.1, 0.06, 0.04, 0.29, 0.27, 0.01, 0.02, 0.01, 0.09, 0.02, 0.06, 0.3, 0.01, 0.02, 0.0, 0.0, 0.07, 0.23, 0.06, 0.05, 0.09, 0.54, 0.01, 0.0, 0.03, 0.02, 0.0, 0.01, 0.08, 0.18, 0.01, 0.3, 0.08, 0.1, 0.0, 0.0, 0.03, 0.12, 0.08, 0.01, 0.0, 0.0, 0.01, 0.02, 0.07, 0.02, 0.0, 0.01, 0.01, 0.08, 0.26, 0.04, 0.07, 0.0, 0.01, 0.16, 0.0, 0.0, 0.04, 0.0, 0.08, 0.01, 0.0, 0.05, 0.0], "other_optical_frequencies_cm-1": [60, 72, 79, 85, 90, 116, 117, 125, 131, 143, 147, 163, 167, 173, 179, 203, 206, 213, 221, 242, 250, 258, 270, 290, 323, 326, 337, 348, 358, 365, 368, 374, 389, 402, 418, 424, 485, 500, 514, 520, 527, 528, 546, 555, 594, 616, 620, 625, 760, 763, 942, 945, 966, 1006, 1007, 1017, 1039, 1048, 1054, 1066, 1079, 1093, 1098, 1187, 1247, 1250], "highest_polar_longitudinal_frequency_cm-1": 1301}, "structure": {"cell": {"a": 6.482, "b": 12.419, "c": 9.184, "beta": 123.85}, "sites": [["Ba", "2a", 0, 0, 0], ["Mo", "4e", 0.4601, 0.1895, 0.6601], ["P", "4e", 0.1238, 0.6931, 0.9338], ["P", "4e", 0.3447, 0.5556, 0.2499], ["O", "4e", 0.1547, 0.211, 0.6627], ["O", "4e", 0.1802, 0.5297, 0.3086], ["O", "4e", 0.1824, 0.5863, 0.0459], ["O", "4e", 0.1884, 0.6719, 0.8001], ["O", "4e", 0.2753, 0.7165, 0.5594], ["O", "4e", 0.326, 0.1542, 0.4516], ["O", "4e", 0.4664, 0.1474, 0.1517], ["O", "4e", 0.4938, 0.5387, 0.7419]], "relaxed_in": "r²SCAN+U (U = 2.7 eV on Mo)", "starting_structure": "a measured one from the Crystallography Open Database"}, "ground_state": {"method": "r²SCAN+U", "program": "dft", "energy_above_hull_meV_per_atom": 6, "magnetic_order": "antiferromagnetic", "kind_of_order_is_decided_in_this_method": false}, "notes_on_the_results": {"notes": ["Of the 7.02 that the ions add to the mean permittivity, 2.41 comes from the vibration at 35 cm⁻¹ (kinetic energy 78% Ba and 12% O). The polar vibrations' mean frequency, weighted by what each adds and taken over inverse squares, is 57 cm⁻¹.", "The lowest optical vibration's kinetic energy is 78% Ba and 12% O, and the highest one's 59% O and 41% P.", "The structure's symmetry forbids piezoelectricity.", "For comparison, the crystal was relaxed again and calculated wholly in PBEsol, with a U of 4.38 eV on Mo. Its volume there is the same. Its gap on the k-mesh is then 2.74 eV. That gives a mean electronic permittivity of 3.28 and a static one of 13.7, with the lowest vibration at 25 cm⁻¹. That relaxation, and any run in PBEsol with phonons or Berry phases, count in this record's times, but not in its values.", "The remaining notes are on the crystal's structure and ground state.", "The crystal lies 6 meV per atom above another structure of this formula, one from the Materials Project in space group P2_1/c too but with its atoms arranged differently.", "The magnetic order is undecided, since the lowest states are too close to rank with confidence.", "The gap depends on the order: in r²SCAN+U and on the same k-points, another state, with a net moment of 1.0 μB per formula unit, has a gap that is 0.06 eV narrower."]}, "run_times": {"this_property": ["r²SCAN+U finite-difference Γ-point phonons with their ground state (46 atoms, 36 k-points, spin-polarised): 97 min on 16 vCPUs (Intel Xeon).", "r²SCAN+U single point with Berry-phase polarisation, 70 runs (46 atoms, 60 k-points, spin-polarised): 56 s to 3.5 min each on 16 vCPUs, summing to 2.5 h.", "HSE06 single point (46 atoms, 8 k-points, spin-polarised): 16 min on 16 vCPUs (Intel Xeon).", "HSE06 DFPT permittivity and Born charges with their ground state (46 atoms, 8 k-points, further k-points of its own for the field's response, spin-polarised): 12 min on 32 vCPUs (Intel Xeon).", "PBEsol+U single point, 3 runs (46 atoms, spin-polarised): from 29 s (18 k-points) to 83 s (60 k-points) on 16 vCPUs (Intel Xeon), summing to 2.5 min.", "PBEsol+U search for the lowest filling of the orbitals (46 atoms, 6 k-points, spin-polarised, light settings): 2.3 min on 4 vCPUs (Intel Xeon).", "PBEsol+U relaxation (46 atoms, 18 k-points, spin-polarised, 8 steps): 95 s on 16 vCPUs (Intel Xeon).", "PBEsol+U single point with band energies, 3 runs (46 atoms, 60 k-points, spin-polarised): from 92 s (bands at 58 k-points) to 2.8 min (bands at 25 k-points) on 16 vCPUs, summing to 6.5 min.", "PBEsol+U DFPT Γ-point phonons, permittivity and Born charges with their ground state (46 atoms, 36 k-points, further k-points of its own for the field's response, spin-polarised): 35 min on 16 vCPUs (Intel Xeon).", "Together these used 89 vCPU-hours."]}}